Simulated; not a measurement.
{"formula": "CaSc3(BO3)4", "space_group": "R32", "property": "plasma frequency and Fermi velocity", "method": {"name": "r²SCAN", "program": "The DFT code and BoltzTraP2 26.3.1", "known_error": "In our tests on 28 metals, its plasma frequencies missed the measured ones by 13% in the median and were mostly too high, most of all in the magnets Fe and FeSn, at 1.7 and 2.6 times the measured."}, "notes": ["BoltzTraP2 interpolated the bands from 280 irreducible k-points. The sums over the Fermi surface are at 300 K, without spin–orbit coupling. The plasma frequency is Drude's, unscreened. All electrons are taken to have one mean free path λ, which isn't calculated. Correlations that make electrons heavier are left out.", "These are the figures of the magnetic order that is given, and can change much with that order.", "The remaining notes are on the crystal's structure and ground state.", "Without a U, r²SCAN can turn an insulating oxide or halide with moments into a metal.", "r²SCAN can give a metal moments that are too large, or that the real one lacks, and can choose the wrong order."], "caution": "The crystal's structure or ground state is in some doubt; see the notes after the results.", "values": {"plasma_frequency_eV": 0.81, "rms_fermi_velocity_1e5_m_per_s": 0.89, "resistivity_times_mean_free_path_1e-16_ohm_m2": 69.9, "lowest_plasma_frequency_eV": 0.55, "highest_plasma_frequency_eV": 0.91, "resistivity_times_mean_free_path_along_best_axis_1e-16_ohm_m2": 56.8, "resistivity_times_mean_free_path_along_worst_axis_1e-16_ohm_m2": 130, "spin_polarisation_of_current_percent": -100}, "structure": {"cell": {"a": 9.787, "c": 7.964}, "sites": [["Ca", "3a", 0, 0, 0], ["Sc", "9d", 0.5478, 0, 0], ["B", "3b", 0, 0, 0.5], ["B", "9e", 0.4501, 0, 0.5], ["O", "9e", 0.5906, 0, 0.5], ["O", "9e", 0.86, 0, 0.5], ["O", "18f", 0.0199, 0.2119, 0.1825]], "relaxed_in": "r²SCAN", "starting_structure": "a calculated one from the Alexandria database"}, "ground_state": {"method": "r²SCAN", "program": "dft", "energy_above_hull_meV_per_atom": 54, "magnetic_order": "ferromagnetic", "kind_of_order_is_decided_in_this_method": false}, "notes_on_the_results": {"notes": ["The plasma frequency is 0.91 eV in the ab plane and 0.55 along c, with a root mean square of 0.81.", "The resistivity times λ is 56.8 × 10⁻¹⁶ Ω m² in the ab plane and 130 along c, with a harmonic mean of 69.9.", "The mean plasma frequency is 0.02 eV for the majority spin and 0.81 eV for the minority spin, which add in squares. In these sums the two spins have 0.00 and 0.35 states per eV and atom. With one relaxation time, the current's spin polarisation is 100%, in favour of the minority spin.", "The remaining notes are on the crystal's structure and ground state.", "The magnetic order is undecided, since no order with opposed spins was tried.", "The ground state's Fermi level lies about 0.2 eV below a gap of about 5.0 eV, with 1 hole between them for every 20 atoms. A functional without exact exchange, or a high symmetry, can spread out a carrier that the real crystal traps."]}, "run_times": {"this_property": ["r²SCAN single point with band energies, 5 runs (20 atoms, 448 k-points, spin-polarised): from 32 s (bands at 52 k-points) to 83 s (bands at 320 k-points) on 16 vCPUs (AMD EPYC), summing to 5.2 min.", "BoltzTraP2, band interpolation and Boltzmann transport, 3 runs (20 atoms, 9 bands): from 3 s (146 irreducible k-points) to 4 s (280 irreducible k-points) on 4 vCPUs (AMD EPYC), summing to 11 s.", "Together these used 83 vCPU-minutes."]}}